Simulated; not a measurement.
{"formula": "Zr4AlC2Se", "space_group": "P-6m2", "property": "optical response and colour of a metal", "method": {"name": "r²SCAN", "program": "dft", "known_error": "In our tests on 21 metals, its reflectance near 633 nm missed the measured one by 4 percentage points in the median, but by 19 to 28 in copper, TiN and AuAl₂, and in an earlier test by 38 in VN."}, "notes": ["The spectrum is that of independent particles, without local fields or spin–orbit coupling. The free electrons' damping isn't calculated, but taken as 0.1 eV. The transitions between bands are smeared by 0.1 eV, and their lifetimes, which would smooth peaks and dips, are left out.", "A reflectance is a flat surface's at normal incidence, and the colour is that of its mirror reflection in daylight. They and ε are means over polarisations. The film is free-standing and has that mean ε, and the sunlight is AM1.5G. The sphere is far smaller than the wavelength, and a value for a range is a mean over photon energy.", "The lowest plasmon is taken as the first energy at which ε₁ rises through zero with an ε₂ under 2, or under 5 if that zero is sharp. The strongest peak of energy loss can lie far higher. Over 8 eV ε₁ often grazes zero, so the plasmon can be many eV wide, and another zero could have counted. Its energy hasn't been tested against measurement."], "values": {"unscreened_plasma_energy_of_free_electrons_eV": 3.01, "least_unscreened_plasma_energy_over_polarisations_eV": 1.93, "polarisation_of_plasmon_and_onset": "across c", "lowest_plasmon_eV": 18.84, "interband_onset_eV": null, "reflectance_percent": {"450 nm": 39, "550 nm": 44, "633 nm": 46, "650 nm": 47}, "permittivity_at_633_nm": {"ε1": 2.6, "ε2": 15}, "interband_ε2": {"0.5 eV": 42, "0.75 eV": 34, "1 eV": 28, "1.25 eV": 22, "1.5 eV": 22, "2 eV": 14, "3 eV": 11, "5 eV": 9.9}, "colour_CIELAB": {"L*": 72, "a*": -1, "b*": 6, "C*": 6}, "sunlight_absorbed_by_an_opaque_piece_percent": 50, "daylight_through_a_10_nm_film_percent": 32, "width_of_hyperbolic_range_eV": 0.0, "absorption_of_a_small_sphere_in_water_um2_per_um3": {"400 to 700 nm": 16, "700 to 1350 nm": 5.9}, "mean_interband_ε2_from_800_to_2500_nm": 29}, "structure": {"cell": {"a": 3.401, "c": 13.552}, "sites": [["Zr", "2g", 0, 0, 0.3552], ["Zr", "2h", "1/3", "2/3", 0.1728], ["Al", "1a", 0, 0, 0], ["C", "2i", "2/3", "1/3", 0.2645], ["Se", "1d", "1/3", "2/3", 0.5]], "relaxed_in": "r²SCAN", "starting_structure": "a calculated one from the Open Quantum Materials Database"}, "ground_state": {"method": "r²SCAN", "program": "dft", "energy_above_hull_meV_per_atom": 33, "magnetic_order": "none"}, "notes_on_the_results": {"notes": ["The free electrons' plasma energy is 3.01 eV (3.4 across c and 1.9 along c). The plasmon is given for light polarised across c, where the crystal conducts best. That polarisation's ε₁ first rises through zero at 0.74 eV, but with an ε₂ of 38 that is too damped to count as a plasmon. The lowest zero that is sharp, or has little loss, is the plasmon at 18.84 eV.", "Up to 8 eV, the mean ε₂ of the transitions between bands has a local peak of 41 at 0.5 eV. For light polarised across c, the ε₂ of the transitions between bands is already over 1 at 0.3 eV, the lowest energy that is looked at, so no onset is given. A clear window, in which it stays under 1 just above the plasmon, is looked for only where the plasmon lies under 5 eV.", "At 633 nm, depending on the polarisation, it reflects 47% across c and 44% along c, a contrast of 3 points.", "The absorption of a small sphere of it in water has no strong, clear peak between 0.5 and 5 eV, but rises to 43 μm² per μm³ by 5 eV. The sphere's plasmon needs ε₁ near −3.5 and a small ε₂.", "From 0.3 eV, the lowest energy that is looked at, to 0.73 eV, ε₁ is negative for one polarisation and positive for another, and that is the widest of several such stretches. But to count as hyperbolic it has to be larger in size than ε₂ in both, and no such range is 0.05 eV wide. Within that stretch it comes nearest at 0.34 eV, where ε is −38 + 61i across c and 23 + 40i along c."]}, "run_times": {"this_property": ["r²SCAN single point with independent-particle optics (8 atoms, 676 k-points, 99 bands, k·p interpolation between the k-points): 83 s on 4 vCPUs (AMD EPYC)."]}}